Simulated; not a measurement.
{"formula": "Ni3C", "space_group": "Pnma", "property": "electric field gradients and quadrupole couplings", "method": {"name": "r²SCAN", "program": "our DFT code", "known_error": "In our tests on 74 crystals, 83 quadrupole couplings of various elements lay typically 10% from the measured ones, and within 25% four times in five, though small ones can be far off."}, "notes": ["The gradients are for atoms at rest. Vzz is the tensor's principal value of largest size. A coupling is the size of eQVzz/h, for the isotope's tabulated quadrupole moment Q (Stone, IAEA, INDC(NDS)-0833, 2021). A site's number counts its element's sites in the structure's order."], "caution": "Some of these results are doubtful; see the notes after them.", "values": {"sites": {"Ni1": {"Vzz_1e21_V_per_m2": 3.33, "asymmetry": 0.94, "Vzz_axis": "towards a neighbouring C", "isotope": "61Ni", "quadrupole_coupling_size_MHz": 13.1, "highest_NQR_line_MHz": 7.43}, "Ni2": {"Vzz_1e21_V_per_m2": -3.59, "asymmetry": 0.47, "Vzz_axis": "at 85° to its shortest bond (to C)", "isotope": "61Ni", "quadrupole_coupling_size_MHz": 14.1, "highest_NQR_line_MHz": 7.28}, "C": {"Vzz_1e21_V_per_m2": 0.92, "asymmetry": 0.91}}}, "structure": {"cell": {"a": 4.888, "b": 6.719, "c": 4.423}, "sites": [["Ni", "4c", 0.0424, 0.25, 0.1644], ["Ni", "8d", 0.1737, 0.0727, 0.6782], ["C", "4c", 0.382, 0.25, 0.9453]], "relaxed_in": "r²SCAN", "starting_structure": "a calculated one from the Alexandria database"}, "ground_state": {"method": "r²SCAN", "program": "our DFT code", "energy_above_hull_meV_per_atom": 111, "magnetic_order": "none"}, "notes_on_the_results": {"notes": ["By Löwdin's projections, Ni1's d orbitals hold 8.80 electrons, and dxy + dx²−y² − (dxz + dyz)/2 − dz² is +0.32, with z along the axis of Vzz; Ni2's d orbitals hold 8.80 electrons, and dxy + dx²−y² − (dxz + dyz)/2 − dz² is −0.23, with z along the axis of Vzz. These counts move charge from anions to cations, so they compare only between sites with like neighbours, and to about 0.03 electron. A positive imbalance makes Vzz more positive, but uneven p orbitals, which aren't counted, often outweigh it.", "The gradient at Ni1 and Ni2 is less sure than the known error says. In our repeats of gradients over 0.3 × 10²¹ V/m² that passed our other checks, our DFT code's and VASP's sizes differed by over a quarter at 17 of 48 sites of Ni and 12 of 44 of Ir, against 4% of all others.", "At C, a coarser mesh of k-points may change the gradient by up to a quarter, or by 0.04 × 10²¹ V/m² where it is small.", "Where the asymmetry is near 1, Vzz's sign and axis say little.", "The remaining notes are on the crystal's structure and ground state.", "Another structure of this formula, one from the Materials Project in space group R-3c, lies 35 meV per atom below the crystal."]}, "run_times": {"this_property": ["Our DFT code, r²SCAN single point with electric field gradients, 2 runs (16 atoms): 24 s (640 k-points) and 28 s (1,260 k-points) on 16 vCPUs (Intel Xeon).", "Our DFT code, r²SCAN single point (16 atoms, 640 k-points): 29 s on 16 vCPUs (Intel Xeon).", "Together these used 22 vCPU-minutes."]}}